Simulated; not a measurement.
{"material": "amorphous SiO₂/largely crystalline HfO₂ with an oxide layer of 75% Sr and 25% Mo", "family": "dipole layers between amorphous silica and largely crystalline hafnia", "design": {"dopant": "Sr", "codopant": "Mo", "share": 25}, "added_cations_1e14_per_cm2": {"Mo": 1.81, "Sr": 5.44}, "method": "Learned potentials made this structure. NEP89 quenched the two films, and PET-MAD relaxed them, and then, with every mass set to 25 u, melted the middle of the stack at 5000 K, held it at 3200 K for 4.5 ps, cooled it to 1400 K in 9 ps and then to 100 K, and relaxed it. r²SCAN at 500 eV (PAW, Γ point, dipole correction) then relaxed it for up to 12 steps, towards 0.12 eV/Å. Atoms tagged 0 stayed where the potentials put them, and those tagged 2 moved as one body. The undoped stacks' and crystalline oxides' values were calculated beforehand in the DFT code, with the same PAW files. A threshold shift is the vacuum step of a blank, which is the same stack with a layer of HfO₂, less this stack's.", "check_against_measurements": "This method missed its check: for six elements, differences between mean shifts were 0.32 V off, where 0.25 was allowed and predicting no change gives 0.44. That supports a large change's direction, and not its size. The other quantities are unchecked. No measured shift was compared for Mo. Measured with Sr alone, in other stacks: the most negative of five caps of unknown dose (Kirsch et al., Applied Physics Letters, 2008), whose shifts were 0.25 to 0.6 V in size (Sivasubramani et al., VLSI Symposium 2007).", "limits": "There is no silicon channel, gate metal or fixed charge, and the layer was put at the interface by hand. The potentials have no explicit long-range electrostatics. PET-MAD's energies favour large dipoles more than r²SCAN's do, so it probably exaggerates differences between layers. The slab's free faces can set its gap. The melt's height is fixed by an assumed volume for each oxide, which the added thickness mostly repeats.", "note": "This is one small glass. Its step scatters from glass to glass by 0.6 to 1.2 V, depending on the layer, so only the mean of many is a prediction. A state's shares are as the DFT code divides it among the atoms, and another division would give other shares.", "zero_of_the_shifts": "The blank only adds HfO₂ to HfO₂, which should shift nothing, yet its vacuum step lies 0.26 ± 0.05 V from that of the stack with no layer, for an unknown cause. So the zero of these shifts is unsure by about that much, and those from the blank were mostly more negative than the measured ones.", "threshold_shift_of_all_cells_V": {"mean": -0.851, "standard_error": 0.081, "cells": 127, "mean_from_the_stack_with_no_layer": -0.588}, "r2SCAN": {"vacuum_step_hafnia_less_silica_eV": -1.234, "slab_gap_eV": 2.005, "highest_filled_state_shares": {"O": 0.95, "Si": 0.04, "Hf": 0.0, "Sr": 0.02, "Mo": 0.0}, "lowest_empty_state_shares": {"O": 0.41, "Si": 0.0, "Hf": 0.03, "Sr": 0.01, "Mo": 0.55}, "threshold_shift_V": 0.063, "largest_force_left_eV_per_angstrom": 0.112, "dopants": {"Mo": {"effective_coordination_number": 3.94, "oxygen_bond_angstrom": 1.786, "share_of_its_oxygens_on_Si": 0.12, "share_of_its_oxygens_on_Hf": 0.5}, "Sr": {"effective_coordination_number": 5.19, "oxygen_bond_angstrom": 2.515, "share_of_its_oxygens_on_Si": 0.46, "share_of_its_oxygens_on_Hf": 0.54}}, "Si_O_Si_bridges": 43, "oxygens_on_one_Si": 10, "O_O_bonds": 0}, "structure_from_the_learned_potentials": {"cell_angstrom": [10.5, 10.5, 29.0], "elements": "O O O O O Si Si O O O O O O O Si O O Si O O O Si Si Si Si O O Si O O O Si O Si O O O O O O O Si O O O Si O Si O O Si Si O O Si O Si O O Si Si O O O Si O Si O O Si O Si Hf Hf Hf Hf Hf O O O O Hf O O Hf O Hf Hf Hf O O O O Hf O Hf O O O O O O O O O O O O O O O Hf Hf O Hf O Hf O O O Hf O Hf O O O O Hf O Hf O Hf Hf Hf O O O O O O O O O Hf Sr O O Sr Sr O O Sr Mo O O O O O O Sr O Mo O Sr", "tags": "11101111001111100001111010001011000001101101100001000001001011000110000121212121212221212211122211122221221121121221221211112211111121221221221111111111111111111111", "positions_angstrom": [[1.813, 8.476, 14.165], [2.48, 7.484, 10.157], [2.134, 4.814, 9.825], [6.349, 4.383, 5.506], [6.868, 8.791, 9.24], [7.079, 5.721, 15.315], [2.947, 5.987, 10.64], [7.103, 6.439, 13.84], [3.03, 7.819, 5.858], [0.044, 4.913, 8.236], [10.45, 0.205, 9.801], [6.751, 5.268, 11.412], [0.078, 9.446, 12.223], [6.556, 6.223, 8.874], [0.746, 9.592, 13.716], [4.617, 9.996, 6.027], [5.6, 1.878, 5.512], [1.66, 4.864, 8.293], [2.139, 3.711, 7.26], [5.64, 1.264, 19.601], [8.258, 10.198, 11.132], [5.98, 5.16, 9.942], [2.504, 8.83, 9.224], [7.954, 4.515, 5.77], [7.744, 6.248, 12.326], [3.749, 8.804, 8.207], [10.024, 2.492, 7.192], [2.183, 3.877, 5.64], [6.055, 3.478, 9.767], [4.959, 3.397, 7.586], [3.938, 1.893, 9.61], [1.056, 1.862, 12.65], [3.728, 3.622, 5.21], [8.817, 10.15, 5.906], [9.662, 0.844, 5.175], [1.021, 2.878, 5.044], [1.15, 9.013, 8.205], [4.482, 5.636, 10.234], [7.697, 7.691, 11.58], [2.187, 6.271, 7.698], [8.373, 4.686, 15.464], [3.34, 0.991, 10.854], [5.723, 0.973, 7.985], [9.394, 8.417, 9.598], [2.789, 10.069, 10.244], [6.803, 7.678, 8.057], [1.872, 5.429, 5.231], [10.202, 9.527, 8.689], [5.679, 7.827, 6.888], [1.977, 1.827, 11.323], [5.149, 3.364, 5.958], [10.038, 2.383, 5.564], [9.385, 9.998, 7.408], [8.171, 4.303, 7.386], [5.798, 0.552, 6.403], [4.305, 1.131, 12.1], [9.48, 3.697, 8.134], [8.848, 3.365, 5.024], [10.022, 1.493, 12.108], [4.233, 8.568, 6.693], [8.012, 8.742, 10.405], [9.109, 3.148, 9.555], [7.244, 10.468, 6.023], [8.555, 5.945, 5.254], [9.135, 7.288, 5.973], [2.781, 5.688, 12.192], [5.22, 2.364, 8.773], [8.223, 7.359, 7.332], [0.26, 7.228, 6.151], [1.817, 6.752, 6.186], [8.934, 8.699, 5.172], [9.844, 0.077, 11.291], [0.818, 1.394, 23.54], [4.583, 4.96, 19.842], [3.412, 3.144, 22.455], [9.813, 8.506, 19.675], [8.661, 6.644, 22.432], [3.576, 3.221, 20.335], [2.296, 4.893, 22.159], [7.622, 8.44, 18.903], [7.541, 4.895, 22.147], [3.45, 1.466, 19.421], [4.783, 3.148, 23.928], [7.225, 10.138, 23.965], [6.077, 1.392, 23.551], [1.24, 8.678, 19.632], [3.413, 6.646, 22.452], [7.545, 6.472, 18.526], [8.659, 10.144, 22.431], [1.97, 3.142, 23.976], [7.213, 6.857, 16.489], [2.562, 7.527, 17.318], [3.455, 6.641, 20.288], [6.078, 4.894, 23.548], [10.027, 3.144, 23.907], [0.822, 4.891, 23.542], [9.128, 5.492, 12.434], [2.816, 4.284, 15.828], [9.224, 2.101, 17.98], [4.822, 1.4, 21.969], [4.823, 8.394, 21.968], [7.226, 6.644, 23.962], [1.968, 6.644, 23.968], [3.743, 10.021, 20.155], [7.542, 8.393, 22.144], [10.07, 1.397, 21.95], [5.816, 3.8, 18.519], [8.503, 2.95, 20.252], [10.07, 8.398, 21.952], [6.097, 6.215, 19.677], [0.713, 6.525, 15.784], [6.079, 8.391, 23.546], [4.515, 3.817, 16.775], [7.226, 3.145, 23.964], [0.822, 8.395, 23.539], [0.788, 5.76, 18.798], [3.411, 10.147, 22.451], [4.782, 10.147, 23.923], [6.946, 2.302, 13.57], [1.967, 10.145, 23.972], [0.932, 8.512, 16.291], [8.972, 6.614, 20.162], [10.308, 1.541, 19.806], [7.161, 0.345, 17.976], [10.028, 6.645, 23.906], [4.782, 6.646, 23.928], [0.359, 3.911, 16.755], [6.084, 9.779, 19.241], [2.16, 10.039, 16.438], [1.818, 5.571, 17.12], [9.475, 2.162, 15.309], [9.984, 4.739, 19.797], [8.659, 3.145, 22.432], [3.072, 8.268, 19.214], [2.294, 1.396, 22.157], [10.07, 4.892, 21.954], [9.114, 10.292, 20.244], [2.297, 8.398, 22.158], [4.82, 4.899, 21.969], [4.832, 8.909, 18.056], [10.026, 10.15, 23.905], [7.541, 1.393, 22.153], [1.522, 0.991, 19.05], [7.133, 2.283, 18.763], [8.277, 3.22, 11.579], [0.684, 3.253, 20.078], [3.762, 2.082, 17.562], [0.798, 5.732, 13.506], [8.097, 9.322, 16.357], [9.956, 8.56, 17.645], [1.402, 0.618, 13.693], [3.802, 3.493, 12.782], [9.212, 3.354, 16.518], [6.174, 10.472, 15.105], [1.287, 3.204, 13.457], [10.126, 9.483, 14.915], [4.51, 2.325, 14.983], [3.67, 5.141, 18.047], [5.717, 4.891, 15.503], [1.788, 1.848, 15.95], [8.596, 4.703, 18.191], [6.191, 1.737, 15.002], [6.958, 2.526, 16.474], [4.071, 8.988, 15.685]]}, "structure_after_r2SCAN": {"cell_angstrom": [10.5, 10.5, 29.0], "elements": "O O O O O Si Si O O O O O O O Si O O Si O O O Si Si Si Si O O Si O O O Si O Si O O O O O O O Si O O O Si O Si O O Si Si O O Si O Si O O Si Si O O O Si O Si O O Si O Si Hf Hf Hf Hf Hf O O O O Hf O O Hf O Hf Hf Hf O O O O Hf O Hf O O O O O O O O O O O O O O O Hf Hf O Hf O Hf O O O Hf O Hf O O O O Hf O Hf O Hf Hf Hf O O O O O O O O O Hf Sr O O Sr Sr O O Sr Mo O O O O O O Sr O Mo O Sr", "tags": "11101111001111100001111010001011000001101101100001000001001011000110000121212121212221212211122211122221221121121221221211112211111121221221221111111111111111111111", "positions_angstrom": [[1.611, 8.555, 14.046], [2.442, 7.511, 10.128], [2.09, 4.823, 9.838], [6.349, 4.383, 5.506], [6.836, 8.84, 9.177], [6.736, 5.765, 15.099], [2.925, 6.026, 10.592], [6.887, 6.577, 13.693], [3.03, 7.819, 5.858], [0.044, 4.913, 8.236], [10.415, 0.267, 9.72], [6.64, 5.328, 11.364], [-0.046, 9.528, 12.095], [6.56, 6.236, 8.857], [0.562, 9.688, 13.6], [4.617, 9.996, 6.027], [5.6, 1.878, 5.512], [1.66, 4.864, 8.293], [2.139, 3.711, 7.26], [5.297, 1.348, 19.338], [8.163, 10.302, 11.016], [5.927, 5.172, 9.886], [2.496, 8.854, 9.209], [7.954, 4.515, 5.77], [7.615, 6.34, 12.242], [3.749, 8.804, 8.207], [10.024, 2.492, 7.192], [2.183, 3.877, 5.64], [6.038, 3.491, 9.75], [4.959, 3.397, 7.586], [3.931, 1.902, 9.604], [0.947, 1.935, 12.523], [3.728, 3.622, 5.21], [8.817, 10.15, 5.906], [9.662, 0.844, 5.175], [1.021, 2.878, 5.044], [1.15, 9.013, 8.205], [4.422, 5.656, 10.089], [7.603, 7.785, 11.517], [2.187, 6.271, 7.698], [8.045, 4.765, 15.236], [3.285, 1.012, 10.834], [5.723, 0.973, 7.985], [9.37, 8.452, 9.61], [2.764, 10.085, 10.229], [6.803, 7.678, 8.057], [1.872, 5.429, 5.231], [10.202, 9.527, 8.689], [5.679, 7.827, 6.888], [1.904, 1.851, 11.226], [5.149, 3.364, 5.958], [10.038, 2.383, 5.564], [9.385, 9.998, 7.408], [8.171, 4.303, 7.386], [5.798, 0.552, 6.403], [4.196, 1.136, 12.116], [9.48, 3.697, 8.134], [8.848, 3.365, 5.024], [9.917, 1.577, 11.99], [4.233, 8.568, 6.693], [7.959, 8.819, 10.351], [9.108, 3.159, 9.559], [7.244, 10.468, 6.023], [8.555, 5.945, 5.254], [9.135, 7.288, 5.973], [2.792, 5.789, 12.154], [5.215, 2.36, 8.77], [8.223, 7.359, 7.332], [0.26, 7.228, 6.151], [1.817, 6.752, 6.186], [8.934, 8.699, 5.172], [9.746, 0.175, 11.176], [0.38, 1.505, 23.251], [4.187, 5.077, 19.565], [2.974, 3.255, 22.166], [9.4, 8.607, 19.413], [8.223, 6.755, 22.143], [3.168, 3.343, 20.048], [1.858, 5.004, 21.871], [7.233, 8.508, 18.642], [7.103, 5.006, 21.859], [3.096, 1.571, 19.18], [4.345, 3.259, 23.64], [6.787, 10.25, 23.676], [5.639, 1.504, 23.263], [0.828, 8.807, 19.275], [2.975, 6.757, 22.164], [7.151, 6.532, 18.308], [8.221, 10.255, 22.142], [1.532, 3.253, 23.688], [6.763, 6.875, 16.295], [2.239, 7.569, 17.084], [3.046, 6.75, 19.994], [5.64, 5.005, 23.26], [9.59, 3.255, 23.618], [0.384, 5.003, 23.253], [8.995, 5.583, 12.366], [2.491, 4.348, 15.564], [8.864, 2.172, 17.695], [4.385, 1.511, 21.681], [4.385, 8.505, 21.68], [6.788, 6.755, 23.674], [1.53, 6.756, 23.68], [3.32, 10.136, 19.9], [7.104, 8.504, 21.856], [9.632, 1.508, 21.662], [5.474, 3.91, 18.254], [8.105, 3.038, 19.955], [9.632, 8.509, 21.663], [5.725, 6.306, 19.488], [0.372, 6.606, 15.571], [5.641, 8.503, 23.258], [4.189, 3.887, 16.518], [6.788, 3.256, 23.676], [0.384, 8.506, 23.251], [0.452, 5.822, 18.547], [2.973, 10.258, 22.163], [4.344, 10.258, 23.635], [6.602, 2.44, 13.321], [1.529, 10.256, 23.684], [0.608, 8.568, 16.166], [8.59, 6.703, 19.891], [9.925, 1.637, 19.537], [6.791, 0.406, 17.655], [9.591, 6.756, 23.618], [4.344, 6.757, 23.64], [0.047, 3.956, 16.556], [5.737, 9.874, 18.945], [1.839, 10.093, 16.343], [1.487, 5.628, 16.876], [9.147, 2.28, 15.025], [9.613, 4.835, 19.524], [8.221, 3.256, 22.143], [2.691, 8.4, 18.944], [1.856, 1.508, 21.868], [9.632, 5.004, 21.665], [8.702, 10.404, 19.945], [1.859, 8.509, 21.87], [4.382, 5.01, 21.68], [4.455, 9.006, 17.801], [9.588, 10.261, 23.617], [7.103, 1.505, 21.865], [1.158, 1.182, 18.741], [6.763, 2.364, 18.47], [8.19, 3.307, 11.566], [0.266, 3.341, 19.878], [3.441, 2.182, 17.334], [0.691, 5.812, 13.332], [7.731, 9.314, 16.042], [9.525, 8.58, 17.386], [1.246, 0.703, 13.595], [3.669, 3.589, 12.722], [8.895, 3.441, 16.27], [5.913, 10.513, 14.805], [1.126, 3.309, 13.274], [9.89, 9.585, 14.737], [4.197, 2.312, 14.814], [3.356, 5.249, 17.746], [5.379, 4.9, 15.144], [1.44, 1.888, 15.868], [8.238, 4.788, 17.913], [5.888, 1.778, 14.738], [6.613, 2.589, 16.218], [3.732, 9.089, 15.415]]}, "run_times": ["melt and quench of 2 cells with the learned potential PET-MAD, 64 runs (164 atoms): 2,013 to 4,847 s each on 4 vCPUs (AMD EPYC, Intel Xeon).", "r²SCAN relaxation, 128 runs (164 atoms): 104 to 1,006 s each on 16 vCPUs (AMD EPYC, Intel Xeon).", "HSE06 single point, 4 runs (164 atoms): 482 to 941 s each on 16 vCPUs (AMD EPYC, Intel Xeon)."]}